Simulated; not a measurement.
{"formula": "SrEuTe2", "space_group": "R-3m", "property": "relaxed structure and formation energy", "method": {"name": "r²SCAN+rVV10", "program": "our DFT code"}, "notes": ["A learned potential took the relaxation's first steps, and DFT finished it. No distortion of lower symmetry was looked for, except any that an order of spins or orbitals brings, so the crystal may be unstable against one.", "The hull is built from a list of measured and predicted phases of these elements, in the same method. Most of those were relaxed by a learned potential and then loosely by DFT, which in a few left the potential's cell as it was.", "The relaxed crystal is itself among the listed phases, one from the Materials Project.", "r²SCAN can make the volume of a compound of divalent Eu 5% too small."], "caution": "Some of these results are doubtful; see the notes after them.", "values": {"formation_energy_eV_per_atom": -2.0, "energy_above_hull_meV_per_atom": 6, "cohesive_energy_eV_per_atom": 4.34, "band_gap_eV": 0.0, "states_at_fermi_level_per_eV_per_atom": 0.1, "unenhanced_sommerfeld_coefficient_mJ_per_K2_per_mol_of_atoms": 0.23, "density_g_per_cm3": 5.73, "volume_Å3_per_atom": 35.87, "magnetic_order": "ferromagnetic", "kind_of_order_is_decided_in_this_method": false, "net_moment_μB_per_formula_unit": 7.0, "formation_energy_with_spin_orbit_eV_per_atom": -1.99, "band_gap_with_spin_orbit_eV": 0.0, "states_at_fermi_level_with_spin_orbit_per_eV_per_atom": null, "dimensions_of_bonding": 3, "is_polar": false, "nearest_neighbours_Å": {"Eu–Te": 3.28, "Sr–Te": 3.32}, "neighbours": {"Sr": "6 Te at 3.32 Å [SrTe₆ octahedron]", "Eu": "6 Te at 3.28 Å [EuTe₆ octahedron]", "Te": "3 Eu at 3.28 Å and 3 Sr at 3.32 Å"}, "lowest_mixture_of_other_formulas": [{"formula": "EuTe", "space_group": "Fm-3m", "share_of_atoms": 0.5, "formation_energy_eV_per_atom": -1.973, "structure_is_from": "the Materials Project"}, {"formula": "SrTe", "space_group": "Fm-3m", "share_of_atoms": 0.5, "formation_energy_eV_per_atom": -2.04, "structure_is_from": "the Materials Project"}], "energy_above_that_mixture_meV_per_atom": 6}, "structure": {"cell": {"a": 4.662, "c": 22.867}, "sites": [["Sr", "3a", 0, 0, 0], ["Eu", "3b", 0, 0, 0.5], ["Te", "6c", 0, 0, 0.2483]], "relaxed_in": "r²SCAN+rVV10", "before_relaxation": {"source": "a calculated one from the Materials Project", "space_group": "R-3m", "cell": {"a": 4.703, "c": 23.046}, "sites": [["Sr", "3a", 0, 0, 0], ["Eu", "3b", 0, 0, 0.5], ["Te", "6c", 0, 0, 0.2483]]}}, "notes_on_the_results": {"notes": ["The values with spin–orbit coupling rest on a further run, with no atom moved and the spins started along c. All the others leave it out. In our tests on six compounds, our DFT code and VASP differed by 0.01 eV per atom on average in the coupling's effect on the formation energy. The states vary steeply with energy near the Fermi level, so their average can be far from the density at that level itself.", "The states at the Fermi level are averaged over about 0.1 eV. Its bands overlap so little that this average may be what gives it most of them, so they and the Sommerfeld coefficient are only rough.", "Through its 6 Te, Sr shares edges with 6 Sr and 6 Eu, and corners with 6 Eu. Through its 6 Te, Eu shares edges with 6 Sr and 6 Eu, and corners with 6 Sr.", "The formation energy is relative to fcc Sr (ferromagnetic in r²SCAN+rVV10, unlike the real metal; the moments lower that metal by about 8 meV per Sr atom), distorted bcc Eu (antiferromagnetic in r²SCAN+rVV10) and trigonal Te.", "Learned potentials relaxed some other structures of this formula and put them higher, and DFT didn't calculate them. The nearest is in space group P4/mmm, and is estimated to lie about 245 meV per atom higher.", "The magnetic order is undecided, since the lowest states are too close to rank with confidence.", "It has no gap, as the valence and conduction bands overlap, by at least 0.04 eV. r²SCAN puts europium's filled 4f states too high, which often closes a gap, and then makes its magnetic order unreliable. In that functional the crystal's electrons nearly fill whole bands, so the real one may well be a semiconductor.", "With spin–orbit coupling it has no gap, as the valence and conduction bands, of both spins together, overlap by at least 0.03 eV. Without it there is none, as they overlap by at least 0.04 eV. The two overlaps come from different k-points, so a change in them needn't all be the coupling's.", "r²SCAN+rVV10 can choose the wrong magnetic order in a metal."], "on_the_method": {"known_error": "On compounds with a large volume per atom in our tests, it missed measured formation enthalpies by 0.06 eV per atom and volumes by 1.7% on average. Its competing phases and elements may have used any of our builds. Put on one zero, their energies agreed within 0.13 meV per atom in nine of ten, but about one magnetic run in fifty ended in another state."}}, "run_times": {"relaxation_and_ground_state": ["Our DFT code, r²SCAN+rVV10 single point, 8 runs (spin-polarised): from 9 s (4 atoms, 64 k-points) to 24 s (4 atoms, 196 k-points, light settings) on 4 vCPUs (Intel Xeon), summing to 2.1 min.", "Our DFT code, r²SCAN+rVV10 single point, 4 runs (8 atoms, spin-polarised, light settings): from 7 s to 16 s (both of those: 196 k-points) on 16 vCPUs, summing to 45 s.", "Our DFT code, r²SCAN+rVV10 relaxation, 4 runs (spin-polarised): from 13 s (4 atoms, 256 k-points, 5 steps) to 54 s (8 atoms, 784 k-points, 3 steps) on 16 vCPUs (Intel Xeon), summing to 2.0 min.", "Our DFT code, r²SCAN+rVV10 single point with band energies, 3 runs (4 atoms, 1,568 k-points, spin-polarised): from 9 s (bands at 8 k-points) to 22 s (bands at 154 k-points) on 16 vCPUs, summing to 48 s.", "Our DFT code, r²SCAN+rVV10 single point with density of states (4 atoms, 1,323 k-points, spin-polarised): 54 s on 16 vCPUs (Intel Xeon).", "Our DFT code, r²SCAN+rVV10+SOC single point with density of states (4 atoms, 1,323 k-points): 35 s on 16 vCPUs (Intel Xeon).", "Our DFT code, r²SCAN+rVV10+SOC single point with band energies (4 atoms, 1,323 k-points, bands at 15 k-points): 91 s on 16 vCPUs (Intel Xeon).", "Together these used 1.9 vCPU-hours."]}}